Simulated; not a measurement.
{"formula": "La2Rh2Au3", "space_group": "C2/m", "property": "orbital make-up of the electronic states", "method": {"name": "r²SCAN, with Löwdin's projections of the states", "program": "our DFT code", "known_error": "In our tests on 61 crystals, our DFT code and VASP agreed within 0.05 eV on a centre and 1 point on a share nine times in ten, but another choice of orbitals often changes a share by 10 to 60% of itself, and typically moves a centre by 0.1 eV, or by 0.3 for an early metal's d and 0.7 for a metal's p."}, "notes": ["Our DFT code projects the states on free atoms' orbitals, made orthogonal by Löwdin's method, and our own script averages over energy, so counts and shares are approximate.", "A shell's centre is the mean energy of the middle 80% of its filled states, over all its element's atoms, and its marks are the means around their 10% and 90% points. Its count includes its share of the bonds, so a formally empty shell has one too.", "Energies are from the Fermi level, and states are counted down to −12 eV, or −17 for La 5d. A shell may have gaps between its marks, so its centre is a mean and needn't be a level. Weight in a distant band can pull a mark far out, and the centre too.", "Densities of states are of both spins, and are converged to about 5%, except beside narrow peaks and in dips. Those at the Fermi level are averaged over about 0.1 eV, so beside a steep edge they take in its tail.", "The rest of the states lies in shells that aren't named, such as most elements' outer s, or in no orbital, as between the atoms. Most metals' empty p shells aren't projected on, so their neighbours' counts and shares take in part of that weight.", "The d shell of La is wide enough to take in part of the neighbours' states, so its weight in the filled states and at the Fermi level can be too high.", "The f shell of La is empty in the free atom, so its count is mixed in from other states, and its weight in the filled states and at the Fermi level depends much on the projection.", "These states are calculated without spin–orbit coupling, which would split Au 5d."], "structure": {"cell": {"a": 9.619, "b": 4.275, "c": 7.275, "beta": 97.34}, "sites": [["La", "4i", 0.3698, 0, 0.6756], ["Rh", "4i", 0.0894, 0, 0.6516], ["Au", "2a", 0, 0, 0], ["Au", "4i", 0.3133, 0, 0.1136]], "relaxed_in": "r²SCAN", "starting_structure": "a calculated one from the Alexandria database"}, "values": {"filled_shells": {"La 5d": {"electrons_per_atom": 2.1, "centre_eV": -2.72, "lower_mark_eV": -5.6, "upper_mark_eV": -0.6}, "La 4f": {"electrons_per_atom": 0.2, "centre_eV": -2.0, "lower_mark_eV": -4.5, "upper_mark_eV": -0.5}, "Rh 4d": {"electrons_per_atom": 8.4, "centre_eV": -2.17, "lower_mark_eV": -4.0, "upper_mark_eV": -0.9}, "Au 5d": {"electrons_per_atom": 9.7, "centre_eV": -4.6, "lower_mark_eV": -5.9, "upper_mark_eV": -2.7}}, "states_at_the_fermi_level_per_eV_per_atom": 0.43, "mean_states_per_eV_per_atom_in_ranges_from_the_fermi_level": {"−1.5 to 0 eV": 0.71, "−0.3 to 0 eV": 0.41, "0 to 0.3 eV": 0.44, "0 to 1.5 eV": 0.54}, "shares_at_the_fermi_level_percent": {"La 5d": 30, "Rh 4d": 27, "Au 5d": 6, "La 4f": 3, "the rest": 34}, "states_at_the_fermi_level_per_eV_per_atom_of_its_element": {"La 5d": 0.44, "La 4f": 0.047, "Rh 4d": 0.41, "Au 5d": 0.062}}, "ground_state": {"method": "r²SCAN", "program": "our DFT code", "energy_above_hull_meV_per_atom": 77, "magnetic_order": "none"}, "notes_on_the_results": {"notes": ["Within 1.5 eV of the Fermi level the density of states, per eV and atom and averaged over about 0.1 eV, is highest (1.13) at −1.25 eV. Within 1.5 eV of the Fermi level it is lowest (0.36) at −0.30 eV."]}, "run_times": {"this_property": ["Our DFT code, r²SCAN single point with density of states (7 atoms, 405 k-points, 2,601-point k-mesh for the density of states): 52 s on 16 vCPUs (Intel Xeon)."]}}